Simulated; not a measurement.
{"formula": "ZrCo4Si2", "space_group": "P4_2/mnm", "property": "magnetic moments under pressure", "method": {"name": "r²SCAN, from cells of slightly less and more volume with the shape and atoms relaxed, at 0 K", "program": "dft", "known_error": "In our tests of r²SCAN on three strongly magnetic metals, the net moment's fall with pressure was within 12% of the measured one in two of them, but three times too small in YFe₂, and in 29 crystals whose d ln m/d ln V was 1 or more, another meta-GGA found no magnetic order in half, and typically differed by a factor of two in the rest."}, "notes": ["The remaining notes are on the crystal's structure and ground state.", "r²SCAN puts the magnetic metals Cr, Fe and Co too low in energy beside many of their compounds, so one that has been made can seem unstable, most of all where that element is among its competing phases.", "r²SCAN can give a metal moments that are too large, or that the real one lacks, and can choose the wrong order."], "values": {"log_moment_slope_with_log_volume": 1.93, "hydrostatic_bulk_modulus_GPa": 177}, "structure": {"cell": {"a": 6.867, "c": 3.751}, "sites": [["Zr", "2a", 0, 0, 0], ["Co", "8i", 0.1515, 0.5919, 0], ["Si", "4f", 0.2848, 0.2848, 0]], "relaxed_in": "r²SCAN", "starting_structure": "a calculated one from the Alexandria database"}, "ground_state": {"method": "r²SCAN", "program": "dft", "energy_above_hull_meV_per_atom": 54, "magnetic_order": "ferromagnetic"}, "notes_on_the_results": {"notes": ["With 2% less and more volume (steps of 0.02 in ln V), and the shape and atoms relaxed, in the same magnetic order, the pressure changes by +3.68 and −3.39 GPa, which is a bulk modulus of 177 GPa. Each 1% of volume changes a by 0.28% and c by 0.44%.", "The integral of the spin density's size, which is 1.00 μB per atom, changes by −4.02% when squeezed and by +3.72% when stretched, so d ln m/d ln V is 1.93. The net moment changes by −0.262 and +0.245 μB per formula unit."]}, "run_times": {"this_property": ["r²SCAN relaxation in a fixed cell, 7 runs (14 atoms, 450 k-points, spin-polarised): from 22 s (1 step) to 51 s (3 steps) on 16 vCPUs (Intel Xeon), summing to 3.9 min."]}}